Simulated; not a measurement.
{"step": "OSiO* → SiO* + O*", "face": "NiAl(110)", "about": "Part of a survey of atoms and small clusters of C, B, Si and P, some with N or O, which a precursor or co-reactant might leave in the thermal atomic layer deposition of NiAl on itself. The slab was cut from the crystal at rev-vdW-DF2's lattice (a = 2.881 Å), and is 6.2 Å thick, with its lowest 50% of atoms held and Al and Ni outermost. In rev-vdW-DF2 it had the lowest surface energy of 8 endings of 5 low-index faces that aren't polar, each in its smallest cell, at chemical potentials midway between those of the film's equilibria with its two neighbouring solids. In rev-vdW-DF2's tests of this slab with Cl, CO and an adatom, a finer k-mesh than the energies' moved an energy of adsorption by up to 0.02 eV (1.2%), a wider cell (where the site was the same) by 0.01 eV (1.1%), and more held layers by 0.04 eV (2.9%), where the percentages are of those energies' mean size.", "method": "Plane-wave PAW DFT in our DFT code. rev-vdW-DF2 made the structures and vibrations, from starts that learned potentials proposed, and r²SCAN+rVV10, optB88-vdW and RPBE are single points on those structures. optB88-vdW is close kin to rev-vdW-DF2, so their agreement shows little, and RPBE has no dispersion, so it binds large fragments too weakly. A star marks what is adsorbed. Each fragment is alone in its cell on a clean face, where a film that grows is crowded and rough. Energies are electronic, with no zero-point energy unless they say so. The slab is Al32Ni32, with its lowest 32 atoms held, in a cell of 0.94 nm² by 22.5 Å, with a dipole correction. Its k-mesh is 2×2 shifted for structures and 3×3 for energies, which are extrapolated from a Gaussian smearing of 0.2 eV. Each energy had a search for lower electronic states. rev-vdW-DF2's also tested for a magnet, and the other methods have spin only where it found one. Wavenumbers are with the slab held still, so by the reduced mass the stretch of a bond to one of its atoms is too low, by up to about half where that atom is much the lighter. Reactants and products are each at their lowest found, and apart, from runs that aren't among those timed here. Atoms count as bonded within 1.22 times the sum of their covalent radii plus 0.1 Å, and hollows of different stacking aren't told apart.", "search": "The learned potential PET-MAD began 18 scans and 40 guesses with the bonds half made, and refined the lowest, which it also tried at 24 other places. Another learned potential climbed from 32 copies of the lowest tops. DFT tried 2 of the lowest paths, and a lower one may exist. Moves between sites and conformers are taken to be faster than the step. One calculator jumped between all these structures, which is the likely cause of any warning on its trajectory's energy.", "known_errors": ["Against 15 barriers of small molecules on Ru, Rh, Ir and NiAl, derived from measurements (three are those of functionals that match molecular beams, one of them RPBE), the mean absolute error was 0.41 eV (46% of the mean size) in rev-vdW-DF2, 0.50 (55%) in r²SCAN+rVV10, 0.35 (39%) in optB88-vdW and 0.16 (18%) in RPBE. On average rev-vdW-DF2 put the 7 from the gas 0.56 eV (77%) too low, the 5 splittings on the surface 0.29 eV (31%) too low and the 3 recombinations 0.28 eV (22%) too high. In rev-vdW-DF2, 29 differences between them of over 0.2 eV (0.87 on average) were 58% off, and 86% had the right sign. So rev-vdW-DF2 missed our pass mark (0.2 eV and 25%, with differences under 50% off and 85% right in sign). RPBE met it. Trends between faces are barely tested. No measured case had a halogen, a precursor or a large ligand, or was on Mo or a silicide.", "No measured case had B, Si, P, a bare cluster or a C–C scission, and the error in an energy of formation grows with each atom.", "A random 162 steps were searched again on PET-MAD alone, about three times as hard and from another seed. In rev-vdW-DF2 its top was over 0.1 eV lower (about 14% of a typical barrier) in 24, and that much higher in 11. Only 10 of the lower ones were converged saddles that lead to the products, and those were at most 0.5 eV lower.", "As a test of the program alone, VASP made r²SCAN+rVV10 single points on the same structures for 1099 steps of smaller fragments without spin. Its barriers differed from our DFT code's by a mean 0.004 eV (0.6% of their mean size), and by at most 0.03."], "outcome": "The top is a saddle that was converged on DFT's forces, with a negative curvature along its mode. DFT relaxations from its two sides gave the structures before and after it. Those could stop at 0.05 eV/Å, so either may be a shelf and no true minimum.", "top_above_the_reactants_eV": {"rev-vdW-DF2": 0.84, "r²SCAN+rVV10": 0.99, "optB88-vdW": 0.82, "RPBE": 1.09, "range": "0.27 eV, 29% of their mean size (0.17 eV without RPBE)"}, "reaction_energy_eV": {"rev-vdW-DF2": 0.7, "r²SCAN+rVV10": 0.73, "optB88-vdW": 0.69, "RPBE": 0.92, "range": "0.23 eV, 30% of their mean size (0.04 eV without RPBE)", "signs": "agree"}, "rates": {"about": "By transition-state theory, at kT/h over the highest in free energy of the top and the two sides, with no tunnelling, diffusion or count of equivalent paths. Where two fragments meet, a constant is per site, and is to be multiplied by both coverages. The adsorbate's atoms vibrate harmonically on a rigid slab, with imaginary modes and those under 50 cm⁻¹ raised to that, which understates the entropy of what is loosely bound.", "°C": [200, 300, 400], "forward": {"rev-vdW-DF2_zero_point_change_to_the_top_eV": -0.05, "rev-vdW-DF2_prefactor_over_the_top_at_300_°C_per_s": "6.3e+12", "log10_rate_constant_per_s": {"rev-vdW-DF2": [4.4, 5.9, 6.9], "r²SCAN+rVV10": [2.8, 4.6, 5.9], "optB88-vdW": [4.6, 6.0, 7.1], "RPBE": [1.7, 3.7, 5.1], "range": [2.9, 2.3, 2.0], "range_without_RPBE": [1.8, 1.4, 1.2]}}, "backward": {"rev-vdW-DF2_zero_point_change_to_the_top_eV": -0.02, "rev-vdW-DF2_prefactor_over_the_top_at_300_°C_per_s": "4.9e+12", "log10_rate_constant_per_s": {"rev-vdW-DF2": [11.3, 11.6, 11.8], "r²SCAN+rVV10": [10.1, 10.6, 10.9], "optB88-vdW": [11.4, 11.7, 11.9], "RPBE": [11.1, 11.4, 11.6], "range": [1.3, 1.1, 1.0], "range_without_RPBE": [1.3, 1.1, 1.0]}}}, "in_rev-vdW-DF2": {"apart": {"OSiO*": "O to 1 Al (×2); Si to 2 Al and 2 Ni", "O*": "O to 2 Al and 1 Ni", "SiO*": "O to 1 Al; Si to 2 Al and 2 Ni"}, "along_the_path": {"before": {"eV_against_the_top_on_the_structures_mesh": -0.83, "parting_Si2–O3_Å": 1.61, "bonded": "O to 1 Al (×2); Si to 2 Al and 2 Ni"}, "top": {"eV_against_the_top_on_the_structures_mesh": 0.0, "parting_Si2–O3_Å": 2.38, "bonded": "O to 1 Al; Si to 2 Al and 2 Ni; O to 2 Al and 1 Ni"}, "after": {"eV_against_the_top_on_the_structures_mesh": -0.03, "parting_Si2–O3_Å": 2.88, "bonded": "O to 1 Al; Si to 1 Al and 1 Ni; O to 2 Al and 1 Ni"}}, "at_the_top": {"bonds_to_the_slab_Å": {"O1–Al(s)": [1.83], "Si2–Ni(s)": [2.29, 2.78], "Si2–Al(s)": [2.72, 2.9], "O3–Al(s)": [1.85, 1.88], "O3–Ni(s)": [2.02]}, "own_bonds_Å": {"O1–Si2": 1.63}, "bader_charge_e": -1.89, "bader_charges_e": {"O1": -1.61, "Si2": 1.25, "O3": -1.53}, "work_function_eV": {"clean": 4.89, "with_it": 4.97}, "d_band_centre_of_the_bonded_atoms_when_clean_eV": -1.53, "largest_move_of_a_slab_atom_Å": 0.3, "wavenumbers_cm-1": "78i 143 151 199 272 348 438 444 833", "structure_Å": "O1 0.00 0.00 1.94; Si2 -0.92 1.34 1.86; O3 -3.11 0.79 1.09; Al(s) 0.60 -0.21 0.23; Al(s) -2.95 2.29 0.01; Ni(s) -0.39 2.33 -0.14; Ni(s) -1.93 -0.21 -0.22; Al(s) -4.49 -0.07 0.14"}}, "run_times": ["a search for a fragment's poses with the learned potential PET-MAD (67 atoms): 281 s on 16 vCPUs (AMD EPYC).", "a search for a step's saddles with the learned potential PET-MAD (67 atoms): 489 s on 16 vCPUs (AMD EPYC).", "rev-vdW-DF2 search for a saddle and its ends in our DFT code, with the learned potential PET-MAD choosing the steps (67 atoms): 375 s on 16 vCPUs (AMD EPYC).", "rev-vdW-DF2 relaxation of a slab in our DFT code (64 atoms): 23 s on 16 vCPUs (AMD EPYC).", "rev-vdW-DF2 single point on a slab in our DFT code, with a search for lower electronic states, 3 runs (64 to 67 atoms): 11 to 148 s each on 16 vCPUs (AMD EPYC).", "r²SCAN+rVV10 single point on a slab in our DFT code, with a search for lower electronic states, 2 runs (64 to 67 atoms): 71 to 217 s each on 16 vCPUs (AMD EPYC, Intel Xeon).", "optB88-vdW single point on a slab in our DFT code, with a search for lower electronic states, 2 runs (64 to 67 atoms): 18 to 50 s each on 16 vCPUs (AMD EPYC, Intel Xeon).", "RPBE single point on a slab in our DFT code, with a search for lower electronic states, 2 runs (64 to 67 atoms): 17 to 38 s each on 16 vCPUs (AMD EPYC).", "searches for saddles and their ends with a learned potential, and not DFT (67 atoms): 19 s on one shared H100.", "rev-vdW-DF2 force constants of an adsorbate by finite differences in our DFT code (67 atoms): 150 s on 16 vCPUs (AMD EPYC)."]}